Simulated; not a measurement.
{"formula": "CaY2Au", "space_group": "Cmcm", "property": "magnetic moments under pressure", "method": {"name": "r²SCAN, from cells of slightly less and more volume with the shape and atoms relaxed, at 0 K", "program": "dft", "known_error": "In our tests of r²SCAN on three strongly magnetic metals, the net moment's fall with pressure was within 12% of the measured one in two of them, but three times too small in YFe₂, and in 29 crystals whose d ln m/d ln V was 1 or more, another meta-GGA found no magnetic order in half, and typically differed by a factor of two in the rest."}, "notes": ["The values leave out spin–orbit coupling.", "The remaining notes are on the crystal's structure and ground state.", "r²SCAN can give a metal moments that are too large, or that the real one lacks, and can choose the wrong order."], "structure": {"cell": {"a": 3.89, "b": 12.824, "c": 9.639}, "sites": [["Ca", "4c", 0, 0.0649, 0.25], ["Y", "8f", 0, 0.3548, 0.0587], ["Au", "4c", 0, 0.7552, 0.25]], "relaxed_in": "r²SCAN", "starting_structure": "a calculated one from the Alexandria database"}, "values": {"log_moment_slope_with_log_volume": -0.38, "hydrostatic_bulk_modulus_GPa": 40.1}, "ground_state": {"method": "r²SCAN", "program": "dft", "energy_above_hull_meV_per_atom": 87, "magnetic_order": "ferromagnetic"}, "notes_on_the_results": {"notes": ["With 2% less and more volume (steps of 0.02 in ln V), and the shape and atoms relaxed, in the same magnetic order, the pressure changes by +0.84 and −0.77 GPa, which is a bulk modulus of 40.1 GPa. Each 1% of volume changes a by 0.20%, b by 0.39% and c by 0.41%.", "The integral of the spin density's size, which is 0.39 μB per atom, changes by +0.70% when squeezed and by −0.81% when stretched, so d ln m/d ln V is −0.38. The net moment changes by +0.038 and −0.040 μB per formula unit."]}, "run_times": {"this_property": ["r²SCAN relaxation in a fixed cell, 8 runs (8 atoms, 432 k-points, spin-polarised): from 26 s (2 steps) to 1.9 min (4 steps) on 16 vCPUs, summing to 9.7 min."]}}